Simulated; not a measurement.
{"formula": "BaTa2V2O11", "space_group": "R-3m", "property": "point defect", "of": {"defect": "O vacancy", "site": ["O", "9d", 0.5, 0, 0.5]}, "method": {"name": "r²SCAN supercell at one k-point, searched from several starting structures in PBEsol, corrected for its size, and set against HSE06's band edges", "program": "VASP 6.6.1, with our DFT code for the band edges and the permittivity, and pydefect 0.10.1 for the correction", "known_error": "Seven anion vacancies' levels were 0.6 eV from measured ones on average; formation energies were 0.5 eV off for Schottky and Frenkel pairs, nearly all in halides, and a like calculation of neutral oxygen vacancies was 0.8 eV off."}, "notes": ["In such a compound of Ta and V, HSE06's gap may be too wide as well as too narrow, and the levels' depths err with it. The edges' error also passes into the formation energies of charged states, and of those with a shallow or localised carrier.", "The remaining notes are on the crystal's structure and ground state.", "In our tests on thirteen oxides of pentavalent V, the gap in r²SCAN was from 13% narrower than the measured one to 30% wider, and more often wider.", "With spin–orbit coupling a gap in r²SCAN is usually too narrow, so it needn't be nearer the real one than the gap without."], "caution": "Some of these results are doubtful; see the notes after them.", "values": {"host_band_gap_eV": 4.09, "stable_charges": [2, 1, 0], "further_charges_may_be_stable": true, "transition_levels": [{"charges": "+2/+1", "above_valence_band_eV": 3.23, "below_conduction_band_eV": 0.86, "kind": "electron localised at the defect"}, {"charges": "+1/0", "above_valence_band_eV": null, "below_conduction_band_eV": null}], "formation_energy_with_fermi_level_at_valence_band_top_eV": {"+2": -4.09, "+1": -0.85, "0": null}, "formation_energy_with_fermi_level_in_mid_gap_eV": 0.0, "growth_for_these_energies": {"favours_the_defect": "most", "chemical_potentials_from_elements_at_0_K_eV": {"O": -2.36}, "in_equilibrium_with": ["solid BaTa₂O₆ (structure by analogy)", "solid V₅O₉"]}, "opposite_growth": {"chemical_potentials_from_elements_at_0_K_eV": {"O": -1.1}, "in_equilibrium_with": ["O₂ gas at 1000 K and 1 bar"], "adds_to_formation_energy_eV": 1.26}, "unpaired_electrons": {"+2": 0, "+1": 1}, "capture_of_a_carrier": {"charge_before": 1, "captures": "hole", "zero_phonon_line_eV": 3.23, "relaxation_energy_eV": 1.21, "mean_phonon_energy_meV": 90, "huang_rhys_factor": 13.5, "classical_barrier_to_nonradiative_capture_eV": 0.84, "emission_peak_if_radiative_eV": 2.02, "emission_width_at_300_K_eV": 0.8}}, "structure": {"cell": {"a": 5.552, "c": 28.278}, "sites": [["Ba", "3a", 0, 0, 0], ["Ta", "6c", 0, 0, 0.1307], ["V", "6c", 0, 0, 0.3984], ["O", "6c", 0, 0, 0.3404], ["O", "9d", 0.5, 0, 0.5], ["O", "18h", 0.1614, 0.8386, 0.0832]], "relaxed_in": "r²SCAN", "starting_structure": "a calculated one, made by putting other elements into a structure from the Materials Project or the Crystallography Open Database and relaxing it with the learned potential PET-OMat"}, "ground_state": {"method": "r²SCAN", "program": "our DFT code", "energy_above_hull_meV_per_atom": 0, "magnetic_order": "none"}, "notes_on_the_results": {"notes": ["By its imaginary polar vibration the perfect crystal would distort at 0 K, and these numbers are for the undistorted form.", "Charges from +2 to 0 were calculated, in a supercell of 48 atoms whose images lie 9.6 Å apart. There, at one mean-value k-point, away from Γ, VASP relaxed seven defect structures with PBEsol, and then, with r²SCAN, the best at each charge that the defect held. A relaxation stops, often at its first step in the second functional, once it is predicted to gain under 4 meV more in the first or 8 meV in the second, and that gain is counted. One that runs out of steps may have up to 50 meV left. The size correction (after Kumagai and Oba) uses a static permittivity taken as 12 to 51 by axis. In our DFT code's perturbation theory with r²SCAN a polar vibration is imaginary, at 36i cm⁻¹, so the crystal has no static permittivity of its own, and that vibration is taken as real and very soft. Of two sites it is on the one that is lowest at a charge of +2, by 1.44 eV in PBEsol. Its other charges were started only there, and on another site its levels may differ.", "Aligned by the mean electrostatic potential, HSE06's valence-band top lies 0.66 eV below r²SCAN's, and its conduction-band bottom 0.40 eV above r²SCAN's, whose gap is 3.03 eV with the supercell's settings. These values leave out spin–orbit coupling, which narrows the ground state's gap by 0.10 eV. Unless it is said below, a deep level stays put while those edges move, so its depth changes by that edge's shift.", "At the level (+2/+1) the electron is localised on a single V (one with 4 O neighbours). Its energy is taken from the orbital that it fills, in the distorted cell with that orbital empty, since r²SCAN would spread it out, and moves with the conduction-band bottom from r²SCAN to HSE06. The level (+1/0) isn't given: a further electron may well be held like the one before it, but this method can't show how deeply. It isn't known whether the defect can turn negative.", "At a charge of +2, its 2 nearest Ta (at first 1.90 Å away) move about 0.4 Å outwards. At a charge of +1 the defect has the localised electron. 75% of its orbital is on one V. The V's 4 bonds to O, of 1.64 to 1.81 Å, lengthen by between 0.01 and 0.10 Å.", "At a charge of +1 the defect can capture a hole from the valence-band top, which frees 3.23 eV. The atoms then move, by 2.4 amu^½ Å in mass-weighted distance, and give 1.21 eV to phonons, so the emission peaks at 2.02 eV. Of that relaxation, 0.53 eV is the correction for the cell's size, mostly for the ions' polarisation beyond it. The motion and its forces are only those within the cell. By the forces that set off that motion, the phonons' mean energy is 90 meV, and so the Huang–Rhys factor is 13. That makes the band 0.78 eV wide at half its height in the cold, and 0.80 eV at 300 K. The two states' parabolas cross 0.84 eV up, which is the classical barrier to capture without light. Any error in HSE06's gap passes into these energies. Stiff modes rule the phonons' mean energy, so the Huang–Rhys factor is a lower bound. In our tests in GaN, this method's emission peaks were 0.15 to 0.9 eV too low.", "It didn't settle on every site, so a lower one may have been missed.", "Whether the perfect crystal traps an electron as deeply isn't known.", "These numbers aren't settled, and are only for information. With the Fermi level at the valence-band top, the formation energy came out at 3.22 eV or less at a charge of 0. A bound isn't a run's energy, but that of the next charge with a weakly bound carrier added.", "O₂ is taken as no richer than at 1000 K and 1 bar, and all else is at 0 K. With the Fermi level less than 2.04 eV above the valence-band top its energy is below zero, so it would form until it had pushed the Fermi level back."]}, "run_times": {"this_property": ["Our DFT code, r²SCAN single point (16 atoms, 32 k-points): 7 s on 4 vCPUs (Intel Xeon).", "Our DFT code, HSE06 single point with band energies (16 atoms, 25 k-points, bands at 2 k-points): 37 s on 16 vCPUs (Intel Xeon).", "Our DFT code, r²SCAN single point with band energies (16 atoms, 81 k-points, bands at 4 k-points): 8 s on 4 vCPUs (Intel Xeon).", "Our DFT code, r²SCAN DFPT Γ-point phonons, permittivity and Born charges with their ground state (16 atoms, 32 k-points, further k-points of its own for the field's response): 28 s on 16 vCPUs (AMD EPYC).", "Our DFT code, r²SCAN DFPT Γ-point phonons with their ground state (16 atoms, 196 k-points): 60 s on 16 vCPUs (AMD EPYC).", "pydefect, finite-size charge corrections, 9 runs: 2 to 5 s each on 4 vCPUs (AMD EPYC), summing to 26 s.", "Its runs, timed or not, include those on the perfect crystal, and any on an element, but not those behind its hull of competing phases."]}}